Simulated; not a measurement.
{"formula": "MgGe2Br6", "space_group": "C2/m", "property": "Bader charges", "method": {"name": "r²SCAN+rVV10, with Bader's analysis of the density", "program": "our DFT code", "known_error": "In our tests on over 100 crystals, our DFT code's and VASP's mean charges of an element differed by 0.01 e in the median, and by about 0.3 e at most, in perchlorates, where our DFT code's match a calculation with all the electrons."}, "notes": ["Sites are numbered by element in the order of the structure's list, and are given only where an element's atoms differ by 0.05 e or more.", "A Bader charge is not an oxidation state: in a salt it's usually smaller, and in an alloy it also counts how the atoms share the space.", "Our own script averages the atoms' charges, and gives any maximum of the density on a bond between two like atoms of a non-metal or metalloid to those atoms.", "The remaining notes are on the crystal's structure and ground state.", "The gap of a halide in r²SCAN+rVV10 is typically 25 to 35% too narrow, by our tests."], "structure": {"cell": {"a": 16.998, "b": 3.933, "c": 7.829, "beta": 101.75}, "sites": [["Mg", "2a", 0, 0, 0], ["Ge", "4i", 0.3347, 0, 0.6704], ["Br", "4i", 0.1594, 0, 0.0684], ["Br", "4i", 0.1603, 0, 0.5779], ["Br", "4i", 0.4991, 0, 0.7623]], "relaxed_in": "r²SCAN+rVV10", "starting_structure": "a calculated one from the Alexandria database"}, "values": {"mean_charges_e": {"Mg": 1.71, "Ge": 1.0, "Br": -0.62}, "charges_of_unlike_sites_e": {"Br1": -0.63, "Br2": -0.5, "Br3": -0.72}, "mean_basin_volumes_Å3": {"Mg": 6.0, "Ge": 17.5, "Br": 35.7}}, "ground_state": {"method": "r²SCAN+rVV10", "program": "our DFT code", "energy_above_hull_meV_per_atom": 14, "magnetic_order": "none"}, "run_times": {"this_property": ["Our DFT code, r²SCAN+rVV10 single point with Bader charges (9 atoms, 160 k-points): 17 s on 4 vCPUs (AMD EPYC)."]}}